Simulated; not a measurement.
{"formula": "Ag2PdO2", "space_group": "Immm", "property": "an insulator's band gap by Slater's half-occupation idea, a semilocal stand-in for GW", "method": {"name": "the DFT-1/2 method, starting from the crystal as relaxed in r²SCAN", "program": "VASP 6.6.1; Quantum ESPRESSO 7.5 for the free atoms' tabulated potentials", "run_in": "PBEsol-1/2", "in_general": "Ferreira, Marques and Teles's method (2008) adds to PBEsol the change in an atom's potential on losing half an electron, cut off to give the widest gap. It is self-consistent, without spin–orbit coupling. Against Tran and Blaha's measured gaps (2017), ours average 0.3 eV too wide for 32 semiconductors (at worst 1.0), and too narrow for five wide-gap oxides (0.5), seven wide-gap halides (1.0), and copper(I) oxide and halides (0.9). Quantum ESPRESSO's atomic code gives that change in the potential, and VASP the levels. Our own scripts trim the change, add it to the PAW data, choose the shells and radii, and find the band edges.", "caveats": ["Its base functional and its rule for d shells were kept here partly because the alternatives overshot measured gaps further, and this crystal may have been among those compared."]}, "caution": "Some of these results are doubtful; see the notes after them.", "values": {"band_gap_in_PBEsol-1/2_in_eV": 0.82, "excess_of_the_least_direct_gap_over_the_band_gap_in_PBEsol-1/2_in_eV": 0.46}, "structure": {"cell": {"a": 3.01, "b": 4.554, "c": 9.938}, "sites": [["Ag", "4i", 0, 0, 0.3576], ["Pd", "2a", 0, 0, 0], ["O", "4j", 0.5, 0, 0.1392]], "relaxed_in": "r²SCAN", "starting_structure": "a measured one from the Crystallography Open Database"}, "notes_on_the_results": {"notes": ["Band gap in PBEsol-1/2, by VASP, on the structure that r²SCAN gave: 0.82 eV, indirect, from a point near k = (0, 0.5, 0) to a point near k = (0.25, 0, 1). The least direct gap is 1.28 eV, at Γ. Here k is in the reciprocal axes of the conventional cell.", "In plain PBEsol, the valence top's projection on the atoms' orbitals is 36% O p, 34% Ag d and 27% Pd d. Half an electron was taken from each of O 2p and Ag 4d.", "The radii were scanned on a coarser k-mesh, where plain PBEsol gives no gap, and its bands overlap by at least 0.08 eV. With O 2p's potential cut off at 1.02, 1.19 and 1.39 Å, the gap is 0.66, 0.80 and 0.73 eV, against 0.18 without it, so 1.22 Å was taken, at the peak of a curve through those. With Ag 4d's potential cut off at 0.99, 1.15 and 1.35 Å, the gap is 0.76, 0.82 and 0.80 eV, against 0.30 without it, so 1.20 Å was taken, at the peak of a curve through those. With Pd 4d's potential cut off at 1.16, 1.36 and 1.59 Å, the gap is 0.71, 0.71 and 0.70 eV, against 0.83 without it, so it was left out.", "With the correction, the projection is 53% Pd d, 31% O p and 15% Ag d at the valence top, and 69% Pd d and 13% O p at the conduction bottom. Both edges have much Pd d in them. The correction lowers all of a shell's orbitals alike, so the method is unreliable for such a gap.", "Band gap in r²SCAN itself, by our DFT code in the ground state: 0.26 eV, indirect, from the zone-boundary point k = (0.5, 0.5, 0.5) to Γ."], "on_the_method": {"caveats": ["With the correction, the projection is 53% Pd d, 31% O p and 15% Ag d at the valence top, and 69% Pd d and 13% O p at the conduction bottom. Both edges have much Pd d in them. The correction lowers all of a shell's orbitals alike, so the method is unreliable for such a gap."]}}, "run_times": {"this_calculation": ["VASP, PBEsol-1/2 ground state and band-edge search, with the coarser runs that choose the correction (5 atoms, 320 k-points): 6.7 min on 16 vCPUs (AMD EPYC)."]}}